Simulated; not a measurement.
{"formula": "La2ScPt4Ga3", "space_group": "P-4m2", "property": "optical response and colour of a metal", "method": {"name": "r²SCAN", "program": "dft", "known_error": "In our tests on 21 metals, its reflectance near 633 nm missed the measured one by 4 percentage points in the median, but by 19 to 28 in copper, TiN and AuAl₂, and in an earlier test by 38 in VN."}, "notes": ["The spectrum is that of independent particles, without local fields or spin–orbit coupling. The free electrons' damping isn't calculated, but taken as 0.1 eV. The transitions between bands are smeared by 0.1 eV, and their lifetimes, which would smooth peaks and dips, are left out.", "A reflectance is a flat surface's at normal incidence, and the colour is that of its mirror reflection in daylight. They and ε are means over polarisations. The film is free-standing and has that mean ε, and the sunlight is AM1.5G. The sphere is far smaller than the wavelength, and a value for a range is a mean over photon energy.", "r²SCAN misplaces the f levels of La, so the transitions from or to them are unreliable.", "The lowest plasmon is taken as the first energy at which ε₁ rises through zero with an ε₂ under 2, or under 5 if that zero is sharp. The strongest peak of energy loss can lie far higher. Over 8 eV ε₁ often grazes zero, so the plasmon can be many eV wide, and another zero could have counted. Its energy hasn't been tested against measurement."], "structure": {"cell": {"a": 4.233, "c": 11.194}, "sites": [["La", "2g", 0, 0.5, 0.2611], ["Sc", "1a", 0, 0, 0], ["Pt", "1c", 0.5, 0.5, 0.5], ["Pt", "1d", 0, 0, 0.5], ["Pt", "2g", 0, 0.5, 0.8522], ["Ga", "1b", 0.5, 0.5, 0], ["Ga", "2g", 0, 0.5, 0.6254]], "relaxed_in": "r²SCAN", "starting_structure": "a calculated one from the Alexandria database"}, "values": {"unscreened_plasma_energy_of_free_electrons_eV": 3.48, "least_unscreened_plasma_energy_over_polarisations_eV": 2.28, "polarisation_of_plasmon_and_onset": "across c", "lowest_plasmon_eV": 13.01, "interband_onset_eV": null, "reflectance_percent": {"450 nm": 44, "550 nm": 47, "633 nm": 49, "650 nm": 50}, "permittivity_at_633_nm": {"ε1": -1.3, "ε2": 13}, "interband_ε2": {"0.5 eV": 82, "0.75 eV": 50, "1 eV": 35, "1.25 eV": 27, "1.5 eV": 18, "2 eV": 13, "3 eV": 9.9, "5 eV": 8.5}, "plasmonic_quality_−ε1/ε2_at_633_nm": 0.1, "colour_CIELAB": {"L*": 74, "a*": 0, "b*": 4, "C*": 4}, "sunlight_absorbed_by_an_opaque_piece_percent": 44, "daylight_through_a_10_nm_film_percent": 33, "width_of_hyperbolic_range_eV": 0.0, "absorption_of_a_small_sphere_in_water_um2_per_um3": {"400 to 700 nm": 20, "700 to 1350 nm": 6.4}, "mean_interband_ε2_from_800_to_2500_nm": 40}, "ground_state": {"method": "r²SCAN", "program": "dft", "energy_above_hull_meV_per_atom": 40, "magnetic_order": "none"}, "notes_on_the_results": {"notes": ["The free electrons' plasma energy is 3.48 eV (4.0 across c and 2.3 along c). The plasmon is given for light polarised across c, where the crystal conducts best. That polarisation's ε₁ first rises through zero at 1.96 eV, but with an ε₂ of 13 that is too damped to count as a plasmon. The lowest zero that is sharp, or has little loss, is the plasmon at 13.01 eV.", "Up to 8 eV, the mean ε₂ of the transitions between bands has a local peak of 12 at 4.0 eV. For light polarised across c, the ε₂ of the transitions between bands is already over 1 at 0.3 eV, the lowest energy that is looked at, so no onset is given. A clear window, in which it stays under 1 just above the plasmon, is looked for only where the plasmon lies under 5 eV.", "At 633 nm, depending on the polarisation, it reflects 46% across c and 55% along c, a contrast of 9 points.", "Between 0.5 and 5 eV, a small sphere of it in water absorbs with its most prominent peak at 3.20 eV, where its cross-section for each volume is 30 μm² per μm³ and ε is 1.0 + 9.0i for the polarisation that absorbs most. By 5 eV that cross-section has risen further, to 55. The sphere's plasmon needs ε₁ near −3.5 and a small ε₂.", "From 1.96 eV to 2.46 eV, ε₁ is negative for one polarisation and positive for another, and that is the widest of several such stretches. But to count as hyperbolic it has to be larger in size than ε₂ in both, and no such range is 0.05 eV wide. Within that stretch it comes nearest at 2.12 eV, where ε is 1.5 + 14i across c and −3.5 + 13i along c."]}, "run_times": {"this_property": ["r²SCAN single point with independent-particle optics (10 atoms, 300 k-points, 75-point k-mesh for the optics, 182 bands, k·p interpolation between the k-points): 2.3 min on 4 vCPUs (AMD EPYC)."]}}